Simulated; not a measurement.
{"formula": "Cu3InTiS4", "space_group": "P2_1/m", "property": "electric field gradients and quadrupole couplings", "method": {"name": "r²SCAN", "program": "dft", "known_error": "In our tests on 74 crystals, 83 quadrupole couplings of various elements lay typically 10% from the measured ones, and within 25% four times in five, though small ones can be far off."}, "notes": ["The gradients are for atoms at rest. Vzz is the tensor's principal value of largest size. A coupling is the size of eQVzz/h, for the isotope's tabulated quadrupole moment Q (Stone, IAEA, INDC(NDS)-0833, 2021). A site's number counts its element's sites in the structure's order.", "Spin–orbit coupling is left out, which can move the gradients at and beside In. In our tests it moved some heavy elements' by next to nothing, and Bi's in Bi₂Se₃ by over half.", "The remaining notes are on the crystal's structure and ground state.", "r²SCAN puts Cu's and Ag's filled d levels too high, so such a compound's gap is typically 0.6 to 1.1 eV too narrow, and can close."], "caution": "Some of these results are doubtful; see the notes after them.", "structure": {"cell": {"a": 5.561, "b": 7.382, "c": 9.665, "beta": 108.25}, "sites": [["Cu", "2e", 0.1374, 0.25, 0.2861], ["Cu", "4f", 0.2684, 0.0075, 0.4972], ["In", "2e", 0.0466, 0.25, 0.8752], ["Ti", "2e", 0.6332, 0.25, 0.2775], ["S", "2e", 0.7822, 0.25, 0.089], ["S", "2e", 0.9744, 0.25, 0.4926], ["S", "4f", 0.3954, 0.5018, 0.2882]], "relaxed_in": "r²SCAN", "starting_structure": "a calculated one from the Open Quantum Materials Database"}, "values": {"sites": {"Cu1": {"Vzz_1e21_V_per_m2": 3.91, "asymmetry": 0.87, "Vzz_axis": "towards a neighbouring S", "isotope": "63Cu", "quadrupole_coupling_size_MHz": 20.8, "highest_NQR_line_MHz": 11.6}, "Cu2": {"Vzz_1e21_V_per_m2": 2.2, "asymmetry": 0.53, "Vzz_axis": "at 63° to its shortest bond (to S)", "isotope": "63Cu", "quadrupole_coupling_size_MHz": 11.7, "highest_NQR_line_MHz": 6.11}, "In": {"Vzz_1e21_V_per_m2": -5.59, "asymmetry": 0.39, "isotope": "115In", "quadrupole_coupling_size_MHz": 104, "highest_NQR_line_MHz": 17.2}, "Ti": {"Vzz_1e21_V_per_m2": -2.13, "asymmetry": 0.1, "isotope": "49Ti", "quadrupole_coupling_size_MHz": 12.7, "highest_NQR_line_MHz": 2.72}, "S1": {"Vzz_1e21_V_per_m2": 4.16, "asymmetry": 0.29, "isotope": "33S", "quadrupole_coupling_size_MHz": 6.99, "highest_NQR_line_MHz": 3.54}, "S2": {"Vzz_1e21_V_per_m2": -4.43, "asymmetry": 0.11, "isotope": "33S", "quadrupole_coupling_size_MHz": 7.44, "highest_NQR_line_MHz": 3.73}, "S3": {"Vzz_1e21_V_per_m2": -3.87, "asymmetry": 0.48, "isotope": "33S", "quadrupole_coupling_size_MHz": 6.49, "highest_NQR_line_MHz": 3.37}}}, "ground_state": {"method": "r²SCAN", "program": "dft", "energy_above_hull_meV_per_atom": 122, "magnetic_order": "none"}, "notes_on_the_results": {"notes": ["By Löwdin's projections, Cu1's d orbitals hold 9.75 electrons, and dxy + dx²−y² − (dxz + dyz)/2 − dz² is +0.02, with z along the axis of Vzz; Cu2's d orbitals hold 9.78 electrons, and dxy + dx²−y² − (dxz + dyz)/2 − dz² is 0.00, with z along the axis of Vzz. These counts move charge from anions to cations, so they compare only between sites with like neighbours, and to about 0.03 electron. A positive imbalance makes Vzz more positive, but uneven p orbitals, which aren't counted, often outweigh it.", "Where the asymmetry is near 1, Vzz's sign and axis say little.", "The remaining notes are on the crystal's structure and ground state.", "The crystal's relaxation moved far from the starting structure."]}, "run_times": {"this_property": ["r²SCAN single point with electric field gradients (18 atoms, 108 k-points): 13 s on 16 vCPUs (AMD EPYC).", "r²SCAN single point (18 atoms, 108 k-points): 18 s on 16 vCPUs (AMD EPYC).", "Together these used 8.3 vCPU-minutes."]}}